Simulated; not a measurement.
{"series": "Responses to fields and strains: AlN with 16 X on cation sites, in a cell of 48 formula units, as a film at +1% strain", "what_changes": "the element X", "about": "These values are gathered from the members' own records, and the series may have further members that aren't given here. A pair of members is compared in the methods that have both. The methods disagree on it if two put it in opposite orders, each by more than any stated margin, and it's otherwise too close to tell if one is within that margin. Signs are counted likewise. A percentage is null where the mean size is within the margin. Agreement between methods doesn't show that they're right.", "quantities": [{"quantity": "the wurtzite phase's static permittivity along c", "methods_and_checks": ["DFT, for one domain at 0 K, from structures that the learned potential PET-MAD proposed. Each functional has its own relaxations. Against measurements, the static permittivity of stress-free cells in r²SCAN+rVV10 had errors of −35 to +15% (9 values) in AlN and its alloys."], "members": [{"member": "Sc", "r²SCAN+rVV10": 13.83, "r²SCAN": 13.76, "PBEsol": 15.02, "LDA": 14.93}, {"member": "Y", "r²SCAN+rVV10": 14.33, "r²SCAN": 14.45, "PBEsol": 15.24, "LDA": 14.83}, {"member": "Gd", "r²SCAN+rVV10": 14.35, "r²SCAN": 14.48, "PBEsol": 15.14, "LDA": 14.77}, {"member": "La", "r²SCAN+rVV10": 18.16, "r²SCAN": 18.5, "PBEsol": 19.06, "LDA": 18.64}, {"member": "Lu", "r²SCAN+rVV10": 12.77, "r²SCAN": 12.79, "PBEsol": 13.64, "LDA": 13.35}, {"member": "In", "r²SCAN+rVV10": 10.66, "r²SCAN": 10.71, "PBEsol": 11.4, "LDA": 11.0}], "agreement": {"margin": 0.05, "all methods": {"on_each_member's_sign": {"agree": 6, "disagree": 0}, "on_each_pair's_order": {"agree": 12, "disagree": 2, "too_close_to_tell": 1}}, "r²SCAN against r²SCAN+rVV10": {"on_each_member's_sign": {"agree": 6, "disagree": 0}, "on_each_pair's_order": {"agree": 14, "disagree": 0, "too_close_to_tell": 1}, "mean_difference": 0.0983, "mean_absolute_difference_as_percent_of_the_mean_size": 0.9, "mean_absolute_difference_in_changes_between_members_as_percent_of_their_mean_size": 5.7}, "PBEsol against r²SCAN+rVV10": {"on_each_member's_sign": {"agree": 6, "disagree": 0}, "on_each_pair's_order": {"agree": 14, "disagree": 0, "too_close_to_tell": 1}, "mean_difference": 0.9, "mean_absolute_difference_as_percent_of_the_mean_size": 6.4, "mean_absolute_difference_in_changes_between_members_as_percent_of_their_mean_size": 6.2}, "LDA against r²SCAN+rVV10": {"on_each_member's_sign": {"agree": 6, "disagree": 0}, "on_each_pair's_order": {"agree": 12, "disagree": 2, "too_close_to_tell": 1}, "mean_difference": 0.57, "mean_absolute_difference_as_percent_of_the_mean_size": 4.1, "mean_absolute_difference_in_changes_between_members_as_percent_of_their_mean_size": 10.1}}}, {"quantity": "the wurtzite phase's e33, in C/m²", "methods_and_checks": ["DFT, for one domain at 0 K, from structures that the learned potential PET-MAD proposed. Each functional has its own relaxations. Against measurements, the constants e of stress-free cells in r²SCAN+rVV10 had errors of −13 to +24% (14 values) in AlN and its alloys."], "members": [{"member": "Sc", "r²SCAN+rVV10": 2.9, "r²SCAN": 2.79, "PBEsol": 3.13, "LDA": 3.32}, {"member": "Y", "r²SCAN+rVV10": 2.25, "r²SCAN": 2.19, "PBEsol": 2.41, "LDA": 2.48}, {"member": "Gd", "r²SCAN+rVV10": 1.99, "r²SCAN": 1.93, "PBEsol": 2.14, "LDA": 2.21}, {"member": "La", "r²SCAN+rVV10": 1.25, "r²SCAN": 1.19, "PBEsol": 1.42, "LDA": 1.48}, {"member": "Lu", "r²SCAN+rVV10": 2.43, "r²SCAN": 2.36, "PBEsol": 2.56, "LDA": 2.66}, {"member": "In", "r²SCAN+rVV10": 1.48, "r²SCAN": 1.43, "PBEsol": 1.47, "LDA": 1.53}], "agreement": {"margin": 0.015, "all methods": {"on_each_member's_sign": {"agree": 6, "disagree": 0}, "on_each_pair's_order": {"agree": 15, "disagree": 0}}, "r²SCAN against r²SCAN+rVV10": {"on_each_member's_sign": {"agree": 6, "disagree": 0}, "on_each_pair's_order": {"agree": 15, "disagree": 0}, "mean_difference": -0.0683, "mean_absolute_difference_as_percent_of_the_mean_size": 3.3, "mean_absolute_difference_in_changes_between_members_as_percent_of_their_mean_size": 2.9}, "PBEsol against r²SCAN+rVV10": {"on_each_member's_sign": {"agree": 6, "disagree": 0}, "on_each_pair's_order": {"agree": 15, "disagree": 0}, "mean_difference": 0.138, "mean_absolute_difference_as_percent_of_the_mean_size": 6.9, "mean_absolute_difference_in_changes_between_members_as_percent_of_their_mean_size": 11.7}, "LDA against r²SCAN+rVV10": {"on_each_member's_sign": {"agree": 6, "disagree": 0}, "on_each_pair's_order": {"agree": 15, "disagree": 0}, "mean_difference": 0.23, "mean_absolute_difference_as_percent_of_the_mean_size": 11.2, "mean_absolute_difference_in_changes_between_members_as_percent_of_their_mean_size": 16.5}}}, {"quantity": "the wurtzite phase's d33 with its plane clamped, in pm/V", "methods_and_checks": ["DFT, for one domain at 0 K, from structures that the learned potential PET-MAD proposed. Each functional has its own relaxations. Against measurements, the constants d of stress-free cells in r²SCAN+rVV10 had errors of −22 to +28% (9 values) in AlN and its alloys."], "members": [{"member": "Sc", "r²SCAN+rVV10": 15.72, "r²SCAN": 14.8, "PBEsol": 19.6, "LDA": 20.62}, {"member": "Y", "r²SCAN+rVV10": 10.32, "r²SCAN": 10.11, "PBEsol": 12.19, "LDA": 11.92}, {"member": "Gd", "r²SCAN+rVV10": 8.7, "r²SCAN": 8.5, "PBEsol": 10.21, "LDA": 10.04}, {"member": "La", "r²SCAN+rVV10": 5.38, "r²SCAN": 5.17, "PBEsol": 6.55, "LDA": 6.47}, {"member": "Lu", "r²SCAN+rVV10": 11.48, "r²SCAN": 11.12, "PBEsol": 13.38, "LDA": 13.34}, {"member": "In", "r²SCAN+rVV10": 4.77, "r²SCAN": 4.62, "PBEsol": 5.04, "LDA": 4.94}], "agreement": {"margin": 0.05, "all methods": {"on_each_member's_sign": {"agree": 6, "disagree": 0}, "on_each_pair's_order": {"agree": 15, "disagree": 0}}, "r²SCAN against r²SCAN+rVV10": {"on_each_member's_sign": {"agree": 6, "disagree": 0}, "on_each_pair's_order": {"agree": 15, "disagree": 0}, "mean_difference": -0.342, "mean_absolute_difference_as_percent_of_the_mean_size": 3.6, "mean_absolute_difference_in_changes_between_members_as_percent_of_their_mean_size": 5.8}, "PBEsol against r²SCAN+rVV10": {"on_each_member's_sign": {"agree": 6, "disagree": 0}, "on_each_pair's_order": {"agree": 15, "disagree": 0}, "mean_difference": 1.77, "mean_absolute_difference_as_percent_of_the_mean_size": 18.8, "mean_absolute_difference_in_changes_between_members_as_percent_of_their_mean_size": 27.6}, "LDA against r²SCAN+rVV10": {"on_each_member's_sign": {"agree": 6, "disagree": 0}, "on_each_pair's_order": {"agree": 15, "disagree": 0}, "mean_difference": 1.83, "mean_absolute_difference_as_percent_of_the_mean_size": 19.4, "mean_absolute_difference_in_changes_between_members_as_percent_of_their_mean_size": 35.1}}}, {"quantity": "the wurtzite phase's thickness coupling kt², in %", "methods_and_checks": ["DFT, for one domain at 0 K, from structures that the learned potential PET-MAD proposed. Each functional has its own relaxations. Against measurements, the coupling of stress-free cells in r²SCAN+rVV10 had errors of −4 to +94% (7 values) in AlN and its alloys."], "members": [{"member": "Sc", "r²SCAN+rVV10": 27.1, "r²SCAN": 25.3, "PBEsol": 31.5, "LDA": 34.1}, {"member": "Y", "r²SCAN+rVV10": 15.5, "r²SCAN": 14.8, "PBEsol": 17.9, "LDA": 18.4}, {"member": "Gd", "r²SCAN+rVV10": 12.0, "r²SCAN": 11.4, "PBEsol": 14.0, "LDA": 14.5}, {"member": "La", "r²SCAN+rVV10": 4.0, "r²SCAN": 3.6, "PBEsol": 5.2, "LDA": 5.5}, {"member": "Lu", "r²SCAN+rVV10": 19.8, "r²SCAN": 18.8, "PBEsol": 22.1, "LDA": 23.1}, {"member": "In", "r²SCAN+rVV10": 7.0, "r²SCAN": 6.5, "PBEsol": 6.9, "LDA": 7.2}], "agreement": {"margin": 0.15, "all methods": {"on_each_member's_sign": {"agree": 6, "disagree": 0}, "on_each_pair's_order": {"agree": 15, "disagree": 0}}, "r²SCAN against r²SCAN+rVV10": {"on_each_member's_sign": {"agree": 6, "disagree": 0}, "on_each_pair's_order": {"agree": 15, "disagree": 0}, "mean_difference": -0.833, "mean_absolute_difference_as_percent_of_the_mean_size": 5.9, "mean_absolute_difference_in_changes_between_members_as_percent_of_their_mean_size": 5.5}, "PBEsol against r²SCAN+rVV10": {"on_each_member's_sign": {"agree": 6, "disagree": 0}, "on_each_pair's_order": {"agree": 15, "disagree": 0}, "mean_difference": 2.03, "mean_absolute_difference_as_percent_of_the_mean_size": 14.5, "mean_absolute_difference_in_changes_between_members_as_percent_of_their_mean_size": 16.8}, "LDA against r²SCAN+rVV10": {"on_each_member's_sign": {"agree": 6, "disagree": 0}, "on_each_pair's_order": {"agree": 15, "disagree": 0}, "mean_difference": 2.9, "mean_absolute_difference_as_percent_of_the_mean_size": 20.4, "mean_absolute_difference_in_changes_between_members_as_percent_of_their_mean_size": 25.3}}}, {"quantity": "the wurtzite phase's C33, in GPa", "methods_and_checks": ["DFT, for one domain at 0 K, from structures that the learned potential PET-MAD proposed. Each functional has its own relaxations. Against measurements, the stiffness of stress-free cells in r²SCAN+rVV10 had errors of −16 to +14% (19 values) in AlN and its alloys."], "members": [{"member": "Sc", "r²SCAN+rVV10": 185.0, "r²SCAN": 188.0, "PBEsol": 160.0, "LDA": 161.0}, {"member": "Y", "r²SCAN+rVV10": 218.0, "r²SCAN": 217.0, "PBEsol": 198.0, "LDA": 208.0}, {"member": "Gd", "r²SCAN+rVV10": 229.0, "r²SCAN": 228.0, "PBEsol": 210.0, "LDA": 220.0}, {"member": "La", "r²SCAN+rVV10": 233.0, "r²SCAN": 229.0, "PBEsol": 217.0, "LDA": 229.0}, {"member": "Lu", "r²SCAN+rVV10": 212.0, "r²SCAN": 213.0, "PBEsol": 191.0, "LDA": 199.0}, {"member": "In", "r²SCAN+rVV10": 310.0, "r²SCAN": 309.0, "PBEsol": 293.0, "LDA": 309.0}], "agreement": {"margin": 1.5, "all methods": {"on_each_member's_sign": {"agree": 6, "disagree": 0}, "on_each_pair's_order": {"agree": 14, "disagree": 0, "too_close_to_tell": 1}}, "r²SCAN against r²SCAN+rVV10": {"on_each_member's_sign": {"agree": 6, "disagree": 0}, "on_each_pair's_order": {"agree": 14, "disagree": 0, "too_close_to_tell": 1}, "mean_difference": -0.5, "mean_absolute_difference_as_percent_of_the_mean_size": 0.8, "mean_absolute_difference_in_changes_between_members_as_percent_of_their_mean_size": 5.9}, "PBEsol against r²SCAN+rVV10": {"on_each_member's_sign": {"agree": 6, "disagree": 0}, "on_each_pair's_order": {"agree": 15, "disagree": 0}, "mean_difference": -19.7, "mean_absolute_difference_as_percent_of_the_mean_size": 8.5, "mean_absolute_difference_in_changes_between_members_as_percent_of_their_mean_size": 8.3}, "LDA against r²SCAN+rVV10": {"on_each_member's_sign": {"agree": 6, "disagree": 0}, "on_each_pair's_order": {"agree": 15, "disagree": 0}, "mean_difference": -10.2, "mean_absolute_difference_as_percent_of_the_mean_size": 4.4, "mean_absolute_difference_in_changes_between_members_as_percent_of_their_mean_size": 20.5}}}]}